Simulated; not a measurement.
{"formula": "RbSc(SeO3)2", "space_group": "P6_3mc", "property": "relaxed structure and ground state", "method": {"name": "HSEsol", "program": "dft", "in_general": "The crystal is relaxed with density functional theory in a plane-wave PAW code, using HSEsol, a hybrid of PBEsol with a quarter of exact exchange at short range, with spin. DFT starts from a learned potential's guess (PET-MAD or PET-OMat) where that lies near the starting structure, and from the starting structure too where the guess goes far. A few collinear magnetic orders are tried wherever a moment survives, and the relaxation keeps the starting symmetry unless such an order lowers it. All this is at 0 K, for perfectly ordered crystals, without zero-point energy, spin–orbit coupling, a Hubbard U or long-range dispersion forces. Here r²SCAN relaxes each crystal first and searches its magnetic orders. HSEsol then relaxes it again on a coarser k-mesh, and its energy is corrected to the usual mesh by the change that r²SCAN shows between the two. In HSE06, where we tested it, that leaves an error of about 2 meV per atom in an insulator, and up to 20 in a metal. Where both functionals give a crystal no moments and a gap of over 0.15 eV, and r²SCAN shows that the coarser mesh displaces its structure, that is corrected in the same way.", "caveats": ["HSEsol keeps HSE06's screening length, which HSE06's authors chose partly by its agreement with 13 solids' measured band gaps, and this crystal may have been among them."]}, "structure": {"cell": {"a": 5.571, "c": 12.189}, "sites": [["Rb", "2b", "1/3", "2/3", 0], ["Sc", "2b", "1/3", "2/3", 0.3091], ["Se", "2a", 0, 0, 0.3436], ["Se", "2b", "1/3", "2/3", 0.6531], ["O", "6c", 0.1555, 0.8445, 0.4076], ["O", "6c", 0.4901, 0.5099, 0.7121]], "relaxed_in": "HSEsol", "starting_structure": "a measured one from the Crystallography Open Database", "before_relaxation": {"space_group": "P6_3mc", "cell": {"a": 5.593, "c": 12.233}, "sites": [["Rb", "2b", "1/3", "2/3", 0], ["Sc", "2b", "1/3", "2/3", 0.31], ["Se", "2a", 0, 0, 0.346], ["Se", "2b", "1/3", "2/3", 0.6551], ["O", "6c", 0.1559, 0.8441, 0.4097], ["O", "6c", 0.4894, 0.5106, 0.7129]]}}, "values": {"volume_Å3_per_atom": 16.38, "density_g_per_cm3": 3.9, "formation_energy_eV_per_atom": -1.865, "band_gap_eV": 5.98, "least_direct_gap_eV": 6.01, "magnetic_order": "none"}, "measured": ["Measured at 298 K: a = 5.593 Å and c = 12.233 Å (Song and Ok, Inorganic Chemistry, 2015; COD 4342920). The relaxed volume is 1.1% smaller. In the measured cell, the relaxed fractional coordinates put every atom within 0.02 Å of its measured place."], "notes_on_the_results": {"notes": ["Relaxed RbSc(SeO₃)₂: space group P6_3mc, 20 atoms in the primitive cell, 16.38 Å³ per atom, 3.90 g/cm³", "Neighbours: Rb has 9 O (6 at 3.01 and 3 at 3.10 Å). Sc has 6 O (3 at 2.07 and 3 at 2.09 Å) [ScO₆ octahedron]. Se1 has 3 O at 1.69 Å [SeO₃ trigonal pyramid]. Se2 has 3 O at 1.68 Å [SeO₃ trigonal pyramid]. O1 has 1 Se at 1.69 Å, 1 Sc at 2.09 Å (Se–O–Sc 118°) and 2 Rb at 3.01 Å. O2 has 1 Se at 1.68 Å, 1 Sc at 2.07 Å (Se–O–Sc 171°) and 1 Rb at 3.10 Å. The shortest Rb–Sc distance is 3.77 Å.", "Formation energy: −1.865 eV per atom, from bcc Rb (space group Im-3m), hcp Sc (space group P6_3/mmc, ferromagnetic in the lowest state that our search found in HSEsol, unlike the real metal), trigonal Se (space group P3_121) and O₂ molecules.", "Magnetism: no moments.", "r²SCAN had relaxed the crystal to 16.78 Å³ per atom.", "Band gap (HSEsol): 5.98 eV, indirect, from a point near k = (0.12, 0, 0) to M. The least direct gap is 6.01 eV, at Γ. On this structure r²SCAN's gap is 4.83 eV, from a point near k = (0.12, 0, 0) to Γ, and its least direct gap is 4.84 eV. Here k is in the reciprocal axes of the conventional cell."]}, "run_times": {"this_calculation": ["r²SCAN single point, 4 runs (20 atoms): from 7 s (18 k-points) to 29 s (147 k-points) on 4 vCPUs, summing to 62 s.", "r²SCAN relaxation (20 atoms, 32 k-points, 5 steps): 11 s on 4 vCPUs (AMD EPYC).", "HSEsol relaxation (20 atoms, 18 k-points, 6 steps): 3.3 min on 16 vCPUs (AMD EPYC).", "r²SCAN single point with band energies (20 atoms, 32 k-points, bands at 37 k-points): 11 s on 16 vCPUs (Intel Xeon).", "r²SCAN single point with band energies (20 atoms, 32 k-points, bands at 13 k-points): 22 s on 4 vCPUs (Intel Xeon).", "HSEsol single point with band energies (20 atoms, 32 k-points, bands at 1 k-point): 53 s on 16 vCPUs (Intel Xeon).", "Together these used 76 vCPU-minutes."]}}